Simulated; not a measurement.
{"formula": "RbTi2(PO4)3", "space_group": "R-3c", "property": "the elastic constants, and the bulk, shear and Young's moduli", "method": {"name": "small strains, starting from the crystal as relaxed in optB86b-vdW", "program": "VASP 6.6.1", "run_in": "optB86b-vdW", "as_run": ["VASP strained the relaxed crystal, in optB86b-vdW."], "by_quantity": ["bulk modulus: optB86b-vdW, Hill's mean"], "in_general": "The cell is strained slightly along each independent direction, its atoms are relaxed, and the elastic constants are read from the stresses, in the ground state's own method and magnetic order. The moduli are Hill's means for a dense polycrystal at 0 K. They say how a perfect crystal gives at first, and nothing of when it yields or breaks. Our DFT code, VASP or ABINIT gives the forces and stresses, and our own scripts fit the constants to them. Outside our DFT code they also relax the atoms, and they correct VASP's stress for its cutoff."}, "notes": ["VASP strained the relaxed crystal, in optB86b-vdW."], "structure": {"cell": {"a": 8.344, "c": 23.788}, "sites": [["Rb", "6b", 0, 0, 0], ["Ti", "12c", 0, 0, 0.1511], ["P", "18e", 0.2783, 0, 0.25], ["O", "36f", 0.0321, 0.2012, 0.8976], ["O", "36f", 0.069, 0.2132, 0.1995]], "relaxed_in": "optB86b-vdW", "starting_structure": "a measured one from the Crystallography Open Database"}, "values": {"bulk_modulus_in_GPa": 118, "shear_modulus_in_GPa": 58, "Young's_modulus_in_GPa": 149}, "notes_on_the_results": {"notes": ["Elastic constants in GPa (atoms relaxed under strains of about 1%, x along a and y in the plane of a and b): C₁₁ = 163, C₁₂ = 66.1, C₁₃ = 103, C₃₃ = 226, C₄₄ = 81.0, C₁₄ = −11.9.", "A polycrystal, by Hill's mean: bulk modulus 118 GPa, shear modulus 57.6 GPa, Young's modulus 149 GPa, Poisson's ratio 0.29."]}, "run_times": {"this_calculation": ["The learned potential PET-OMat, finite-difference Hessian to precondition DFT's relaxation, 5 runs (36 atoms): 10 to 16 s each on 4 vCPUs (AMD EPYC), summing to 72 s.", "VASP, optB86b-vdW relaxation in a fixed cell for the elastic constants, 5 runs (36 atoms, 50 k-points): from 7.0 min (2 steps) to 28 min (7 steps) on 32 vCPUs, summing to 73 min.", "Together these used 39 vCPU-hours."]}}